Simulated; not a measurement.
{"formula": "NiTi2Te4", "space_group": "C2/m", "property": "plasma frequency and Fermi velocity", "method": {"name": "r²SCAN", "program": "The DFT code and BoltzTraP2 26.3.1", "known_error": "In our tests on 28 metals, its plasma frequencies missed the measured ones by 13% in the median and were mostly too high, most of all in the magnets Fe and FeSn, at 1.7 and 2.6 times the measured."}, "notes": ["BoltzTraP2 interpolated the bands from 2684 irreducible k-points. The sums over the Fermi surface are at 300 K, without spin–orbit coupling. The plasma frequency is Drude's, unscreened. All electrons are taken to have one mean free path λ, which isn't calculated. Correlations that make electrons heavier are left out.", "These are the figures of the magnetic order that is given, and can change much with that order.", "The remaining notes are on the crystal's structure and ground state.", "r²SCAN can give a metal moments that are too large, or that the real one lacks, and can choose the wrong order."], "values": {"plasma_frequency_eV": 1.71, "rms_fermi_velocity_1e5_m_per_s": 2.41, "resistivity_times_mean_free_path_1e-16_ohm_m2": 45.0, "lowest_plasma_frequency_eV": 1.56, "highest_plasma_frequency_eV": 1.85, "resistivity_times_mean_free_path_along_best_axis_1e-16_ohm_m2": 37.6, "resistivity_times_mean_free_path_along_worst_axis_1e-16_ohm_m2": 56.4, "spin_polarisation_of_current_percent": 3}, "structure": {"cell": {"a": 14.19, "b": 3.869, "c": 6.71, "beta": 117.49}, "sites": [["Ni", "2a", 0, 0, 0], ["Ti", "4i", 0.2511, 0, 0.2672], ["Te", "4i", 0.1138, 0, 0.4503], ["Te", "4i", 0.378, 0, 0.0424]], "relaxed_in": "r²SCAN", "starting_structure": "a calculated one from the Alexandria database"}, "ground_state": {"method": "r²SCAN", "program": "dft", "energy_above_hull_meV_per_atom": 92, "magnetic_order": "ferrimagnetic"}, "notes_on_the_results": {"notes": ["The plasma frequency is 1.85 eV along b, 1.70 at 2° from c and 1.56 at 2° from the normal to the bc plane, with a root mean square of 1.71.", "The resistivity times λ is 37.6 × 10⁻¹⁶ Ω m² along b, 44.6 at 3° from c and 56.4 at 3° from the normal to the bc plane, with a harmonic mean of 45.0.", "The mean plasma frequency is 1.23 eV for the majority spin and 1.19 eV for the minority spin, which add in squares. In these sums the two spins have 0.35 and 0.10 states per eV and atom, with root-mean-square velocities of 1.97 and 3.52 × 10⁵ m/s. With one relaxation time, the current's spin polarisation is 3%, in favour of the majority spin."]}, "run_times": {"this_property": ["r²SCAN single point with band energies, 10 runs (7 atoms, 640 k-points, spin-polarised): from 23 s (bands at 137 k-points) to 41 s (bands at 895 k-points) on 16 vCPUs (AMD EPYC), summing to 5.4 min.", "BoltzTraP2, band interpolation and Boltzmann transport, 4 runs (7 atoms, 12 bands): from 8 s (352 irreducible k-points) to 49 s (2,684 irreducible k-points) on 4 vCPUs (Intel Xeon), summing to 77 s.", "Together these used 92 vCPU-minutes."]}}